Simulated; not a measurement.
{"material": "TiAl(101) on Al₂O₃(11−20) (corundum structure)", "family": "metal films on oxides and halides", "design": {"metal": "TiAl(101)", "substrate": "Al2O3(11-20)"}, "interface": "TiAl(101) on Al₂O₃(11−20) (corundum structure)", "metal_structure": "L1₀", "model": "A clean film on a clean face, at 0 K. It is strained to a common cell with at least six of its atoms to a layer, and never to a smaller one or a multiple of that, even where the two lattices match, so it usually meets the face at many different sites. The work of adhesion is the work to part them, or twice the metal's surface energy if that is less. The contact angle follows from it by the Young–Dupré equation.", "method": "r²SCAN+rVV10 with PAW at 450 eV, in the DFT code. The learned potential PET-MAD searched for the face's reconstruction and the film's placing, and DFT relaxed the lowest that it found, with the ceramic's lower half held and the film's outer layers rigid. There is no dipole correction. Each material's crystal and surface energy, and an insulator's band edges, were calculated once beforehand, and aren't among this design's timed runs.", "check_against_measurements": {"summary": "The work of adhesion was compared with published wetting, mostly read at second hand (Harding 1970, Ogino 1973, Li 1992, Gladkikh 2015, and others). Nearly all is of liquid drops, whose works were divided by 0.78, the median ratio of the liquids' measured tensions to the calculated surface energies. On 46 pairs, changes were 0.73 J/m² off, against 0.84 for predicting none, but changes of substrate alone were no better than predicting none, and Fe, Co and Ni on silica came out about 1 J/m² too low. So the least change is supported only for a change of metal. A single contact angle, fitted to all pairs, does better, at 0.60. Pairs that reacted in the laboratory were left out, though some are allowed here, such as Ti on MgO. The angle was not scored, and the height and the barrier are unchecked. Three pairs that were found later, on Y₂O₃ and BaTiO₃, were missed by 0.4 to 0.6 J/m², and leave those figures nearly as they are. Only 16 of the listed crystals were compared, so the rest are unchecked, as are films of Sb, Bi and compounds.", "properties": {"work of adhesion": {"bar": "missed, with an error in a change of 0.73 J/m² where at most 0.45 was allowed, and 73% of signs right where 80% were needed", "least_change_taken_as_resolved": "0.8 J/m²"}}, "failed": {"a work of adhesion's change between two substrates": "an error in a change of 0.68 J/m², against a bar of 0.45 and 0.60 for predicting no change"}}, "warnings": ["The film is perfectly ordered, and none of its elements is let gather at a face. Its contact angle is only formal."], "work_of_adhesion_J_per_m2": 1.74, "work_to_part_J_per_m2": 1.74, "work_to_part_before_sides_relax_J_per_m2": 2.6, "work_to_part_by_PET_MAD_J_per_m2": 1.28, "given_back_as_sides_relax_J_per_m2": {"film": 0.2, "ceramic": 0.65}, "contact_angle_degrees": 99, "metal_surface_energy_J_per_m2": 2.05, "ceramic_surface_energy_mean_of_both_faces_J_per_m2": 2.51, "first_layer_above_highest_ceramic_atom_angstrom": 1.66, "first_layer_to_nearest_ceramic_atom": {"Al–O": {"least_angstrom": 1.92, "mean_angstrom": 2.41, "film_atoms": 8, "film_atoms_near_the_least": 4, "near_means_within_angstrom": 0.35}, "Al–Al": {"least_angstrom": 2.85, "mean_angstrom": 2.92, "film_atoms": 8, "film_atoms_near_the_least": 8, "near_means_within_angstrom": 0.35}, "Ti–O": {"least_angstrom": 2.01, "mean_angstrom": 2.23, "film_atoms": 8, "film_atoms_near_the_least": 6, "near_means_within_angstrom": 0.35}, "Ti–Al": {"least_angstrom": 2.77, "mean_angstrom": 2.95, "film_atoms": 8, "film_atoms_near_the_least": 8, "near_means_within_angstrom": 0.35}}, "in_the_top_angstrom_of_a_cell_of_the_bare_face": "3 O and 4 Al", "area_angstrom2": 106.8, "film_principal_strains": [0.0318, -0.0657], "angle_as_laid_between_film_shortest_in_plane_bond_and_face_shortest_repeat_degrees": 39.6, "k_mesh": [4, 2, 1], "electron_barrier_with_HSE06_edges_eV": 3.03, "ceramic_HSE06_gap_on_its_mesh_eV": 8.16, "barrier_range_over_the_middle_atoms_eV": 0.34, "barrier_definition": "The bulk's HSE06 conduction edge, lined up on the electrostatic potential at the slab's middle atoms, less the slab's r²SCAN+rVV10 Fermi level. The range is the span of those atoms' line-ups. That span is between single sites of a thin, relaxed slab, and isn't the mean's error. In 173 test designs the innermost atoms alone moved the mean by at most about 0.25 eV.", "bulk_HSE06_and_r2SCAN_edges_seconds_on_16_CPUs": 27, "crystals": ["TiAl is indexed in P4/mmm, with a = 2.806 Å, c = 4.057 Å, as DFT relaxed it. It started from the Materials Project's entry mp-1953, which PET-MAD relaxed first."], "structure_relaxed_by_PET_MAD": {"cell_angstrom": [[-6.986, 0.0, 0.0], [-1.562, -15.282, 0.0], [0.0, 0.0, 28.68]], "elements": ["O", "O", "O", "O", "O", "O", "O", "O", "O", "Al", "Al", "Al", "Al", "Al", "Al", "Al", "Al", "Al", "Al", "Al", "Al", "O", "O", "O", "O", "O", "O", "O", "O", "O", "O", "O", "O", "O", "O", "O", "O", "O", "O", "Al", "Al", "Al", "Al", "Al", "Al", "Al", "Al", "Al", "Al", "Al", "Al", "O", "O", "O", "O", "O", "O", "O", "O", "O", "O", "O", "O", "O", "O", "O", "O", "O", "O", "Al", "Al", "Al", "Al", "Al", "Al", "Al", "Al", "Al", "Al", "Al", "Al", "O", "O", "O", "O", "O", "O", "O", "O", "O", "O", "O", "O", "O", "O", "O", "O", "O", "O", "Al", "Al", "Al", "Al", "Al", "Al", "Al", "Al", "Al", "Al", "Al", "Al", "O", "O", "O", "O", "O", "O", "O", "O", "O", "Ti", "Ti", "Ti", "Ti", "Ti", "Ti", "Ti", "Ti", "Al", "Al", "Al", "Al", "Al", "Al", "Al", "Al", "Ti", "Ti", "Ti", "Ti", "Ti", "Ti", "Ti", "Ti", "Al", "Al", "Al", "Al", "Al", "Al", "Al", "Al", "Ti", "Ti", "Ti", "Ti", "Ti", "Ti", "Ti", "Ti", "Al", "Al", "Al", "Al", "Al", "Al", "Al", "Al", "Ti", "Ti", "Ti", "Ti", "Ti", "Ti", "Ti", "Ti", "Al", "Al", "Al", "Al", "Al", "Al", "Al", "Al"], "positions_angstrom": [[-2.789, -10.191, 5.5], [-2.269, -5.097, 5.5], [-1.748, -0.003, 5.5], [-5.044, -8.379, 5.752], [-4.524, -3.286, 5.752], [-5.565, -13.473, 5.752], [-6.997, -6.903, 5.753], [-6.476, -1.809, 5.753], [-7.517, -11.997, 5.753], [-3.434, -8.861, 6.387], [-2.913, -3.767, 6.387], [-3.954, -13.955, 6.387], [-1.623, -6.426, 6.388], [-1.103, -1.332, 6.388], [-2.144, -11.52, 6.388], [-5.259, -6.702, 6.476], [-4.738, -1.608, 6.476], [-5.78, -11.796, 6.476], [-6.782, -8.582, 6.475], [-6.262, -3.488, 6.475], [-7.303, -13.676, 6.475], [-1.558, -8.411, 7.044], [-1.038, -3.317, 7.044], [-2.079, -13.505, 7.044], [-3.499, -6.872, 7.046], [-2.978, -1.778, 7.046], [-4.019, -11.966, 7.046], [-6.281, -10.188, 7.277], [-5.76, -5.094, 7.277], [-5.24, -0.0, 7.277], [-6.021, -7.641, 7.971], [-5.5, -2.548, 7.971], [-6.542, -12.735, 7.971], [-1.271, -5.855, 8.097], [-0.75, -0.761, 8.097], [-1.791, -10.949, 8.097], [-3.785, -9.427, 8.097], [-3.264, -4.333, 8.097], [-4.306, -14.521, 8.097], [-6.594, -6.115, 8.82], [-6.073, -1.021, 8.82], [-7.115, -11.209, 8.82], [-5.447, -9.167, 8.821], [-4.927, -4.073, 8.821], [-5.968, -14.261, 8.821], [-1.98, -9.124, 8.76], [-1.46, -4.03, 8.76], [-2.501, -14.218, 8.76], [-3.076, -6.158, 8.76], [-2.555, -1.064, 8.76], [-3.596, -11.252, 8.76], [-7.271, -9.407, 9.521], [-6.75, -4.314, 9.521], [-7.792, -14.501, 9.521], [-4.77, -5.874, 9.521], [-4.249, -0.78, 9.521], [-5.29, -10.968, 9.521], [-2.527, -7.641, 9.713], [-2.007, -2.547, 9.713], [-3.048, -12.735, 9.713], [-2.787, -10.186, 10.275], [-2.264, -5.094, 10.275], [-1.75, 0.0, 10.289], [-5.027, -8.431, 10.478], [-4.504, -3.332, 10.478], [-5.559, -13.522, 10.484], [-7.004, -6.855, 10.476], [-6.489, -1.76, 10.483], [-7.538, -11.946, 10.478], [-3.339, -8.681, 11.169], [-2.817, -3.593, 11.174], [-3.878, -13.786, 11.189], [-1.703, -6.597, 11.166], [-1.194, -1.496, 11.19], [-2.24, -11.686, 11.172], [-5.191, -6.596, 11.183], [-4.685, -1.498, 11.188], [-5.747, -11.685, 11.188], [-6.832, -8.687, 11.183], [-6.296, -3.597, 11.183], [-7.371, -13.779, 11.182], [-1.534, -8.419, 11.9], [-0.998, -3.325, 11.893], [-2.076, -13.495, 11.923], [-3.495, -6.865, 11.901], [-2.996, -1.788, 11.928], [-4.054, -11.954, 11.887], [-6.308, -10.183, 12.13], [-5.729, -5.101, 12.11], [-5.271, 0.002, 12.086], [-6.012, -7.653, 12.652], [-5.507, -2.573, 12.675], [-6.562, -12.727, 12.671], [-1.254, -5.886, 12.875], [-0.814, -0.799, 12.918], [-1.832, -10.964, 12.895], [-3.767, -9.4, 12.873], [-3.196, -4.301, 12.886], [-4.286, -14.498, 12.922], [-6.523, -6.194, 13.644], [-6.07, -1.062, 13.593], [-7.104, -11.234, 13.644], [-5.475, -9.119, 13.639], [-4.917, -4.073, 13.618], [-6.031, -14.228, 13.616], [-1.983, -9.115, 13.546], [-1.377, -4.048, 13.521], [-2.534, -14.144, 13.586], [-3.01, -6.154, 13.552], [-2.567, -1.13, 13.61], [-3.646, -11.232, 13.513], [-7.327, -9.382, 14.329], [-6.714, -4.404, 14.279], [-7.852, -14.543, 14.274], [-4.676, -5.896, 14.224], [-4.279, -0.77, 14.197], [-5.292, -10.921, 14.249], [-2.507, -7.65, 14.486], [-1.858, -2.641, 14.589], [-3.205, -12.669, 14.512], [-7.859, -9.904, 16.268], [-9.683, -11.739, 16.28], [-11.59, -13.567, 16.202], [-8.876, -17.409, 16.22], [-13.712, -15.479, 16.065], [-10.901, -19.218, 16.243], [-12.76, -21.106, 16.183], [-14.632, -23.138, 16.262], [-12.266, -10.682, 16.173], [-14.133, -12.654, 16.176], [-9.197, -14.657, 16.4], [-13.32, -18.265, 16.304], [-11.253, -16.29, 16.514], [-15.316, -20.172, 16.209], [-10.155, -22.06, 16.051], [-10.446, -8.807, 16.052], [-12.681, -12.181, 18.513], [-14.644, -14.1, 18.519], [-9.62, -16.063, 18.651], [-13.574, -19.87, 18.554], [-11.605, -17.971, 18.562], [-15.475, -21.799, 18.55], [-8.856, -8.387, 18.451], [-10.747, -10.304, 18.546], [-13.304, -9.355, 18.54], [-8.234, -11.282, 18.582], [-10.188, -13.194, 18.566], [-14.11, -16.968, 18.518], [-12.158, -15.041, 18.578], [-9.102, -18.904, 18.518], [-11.028, -20.823, 18.509], [-12.949, -22.736, 18.5], [-13.678, -10.915, 20.872], [-8.634, -12.826, 20.872], [-10.575, -14.736, 20.872], [-14.459, -18.556, 20.872], [-12.517, -16.646, 20.872], [-9.414, -20.466, 20.872], [-11.356, -22.377, 20.872], [-11.736, -9.005, 20.872], [-14.258, -8.05, 20.872], [-9.214, -9.96, 20.872], [-11.156, -11.87, 20.872], [-15.039, -15.691, 20.872], [-13.097, -13.781, 20.872], [-9.995, -17.601, 20.872], [-11.936, -19.511, 20.872], [-13.878, -21.422, 20.872], [-7.696, -9.679, 23.18], [-9.638, -11.589, 23.18], [-11.579, -13.499, 23.18], [-8.477, -17.32, 23.18], [-13.521, -15.41, 23.18], [-10.418, -19.23, 23.18], [-12.36, -21.14, 23.18], [-14.302, -23.051, 23.18], [-12.16, -10.634, 23.18], [-14.101, -12.544, 23.18], [-9.057, -14.454, 23.18], [-12.94, -18.275, 23.18], [-10.999, -16.365, 23.18], [-14.882, -20.185, 23.18], [-9.838, -22.096, 23.18], [-10.218, -8.724, 23.18]]}, "structure_relaxed_by_DFT": {"cell_angstrom": [[-6.986, 0.0, 0.0], [-1.562, -15.282, 0.0], [0.0, 0.0, 28.68]], "elements": ["O", "O", "O", "O", "O", "O", "O", "O", "O", "Al", "Al", "Al", "Al", "Al", "Al", "Al", "Al", "Al", "Al", "Al", "Al", "O", "O", "O", "O", "O", "O", "O", "O", "O", "O", "O", "O", "O", "O", "O", "O", "O", "O", "Al", "Al", "Al", "Al", "Al", "Al", "Al", "Al", "Al", "Al", "Al", "Al", "O", "O", "O", "O", "O", "O", "O", "O", "O", "O", "O", "O", "O", "O", "O", "O", "O", "O", "Al", "Al", "Al", "Al", "Al", "Al", "Al", "Al", "Al", "Al", "Al", "Al", "O", "O", "O", "O", "O", "O", "O", "O", "O", "O", "O", "O", "O", "O", "O", "O", "O", "O", "Al", "Al", "Al", "Al", "Al", "Al", "Al", "Al", "Al", "Al", "Al", "Al", "O", "O", "O", "O", "O", "O", "O", "O", "O", "Ti", "Ti", "Ti", "Ti", "Ti", "Ti", "Ti", "Ti", "Al", "Al", "Al", "Al", "Al", "Al", "Al", "Al", "Ti", "Ti", "Ti", "Ti", "Ti", "Ti", "Ti", "Ti", "Al", "Al", "Al", "Al", "Al", "Al", "Al", "Al", "Ti", "Ti", "Ti", "Ti", "Ti", "Ti", "Ti", "Ti", "Al", "Al", "Al", "Al", "Al", "Al", "Al", "Al", "Ti", "Ti", "Ti", "Ti", "Ti", "Ti", "Ti", "Ti", "Al", "Al", "Al", "Al", "Al", "Al", "Al", "Al"], "positions_angstrom": [[-2.789, -10.191, 5.5], [-2.269, -5.097, 5.5], [-1.748, -0.003, 5.5], [-5.044, -8.379, 5.752], [-4.524, -3.286, 5.752], [-5.565, -13.473, 5.752], [-6.997, -6.903, 5.753], [-6.476, -1.809, 5.753], [-7.517, -11.997, 5.753], [-3.434, -8.861, 6.387], [-2.913, -3.767, 6.387], [-3.954, -13.955, 6.387], [-1.623, -6.426, 6.388], [-1.103, -1.332, 6.388], [-2.144, -11.52, 6.388], [-5.259, -6.702, 6.476], [-4.738, -1.608, 6.476], [-5.78, -11.796, 6.476], [-6.782, -8.582, 6.475], [-6.262, -3.488, 6.475], [-7.303, -13.676, 6.475], [-1.558, -8.411, 7.044], [-1.038, -3.317, 7.044], [-2.079, -13.505, 7.044], [-3.499, -6.872, 7.046], [-2.978, -1.778, 7.046], [-4.019, -11.966, 7.046], [-6.281, -10.188, 7.277], [-5.76, -5.094, 7.277], [-5.24, -0.0, 7.277], [-6.021, -7.641, 7.971], [-5.5, -2.548, 7.971], [-6.542, -12.735, 7.971], [-1.271, -5.855, 8.097], [-0.75, -0.761, 8.097], [-1.791, -10.949, 8.097], [-3.785, -9.427, 8.097], [-3.264, -4.333, 8.097], [-4.306, -14.521, 8.097], [-6.594, -6.115, 8.82], [-6.073, -1.021, 8.82], [-7.115, -11.209, 8.82], [-5.447, -9.167, 8.821], [-4.927, -4.073, 8.821], [-5.968, -14.261, 8.821], [-1.98, -9.124, 8.76], [-1.46, -4.03, 8.76], [-2.501, -14.218, 8.76], [-3.076, -6.158, 8.76], [-2.555, -1.064, 8.76], [-3.596, -11.252, 8.76], [-7.271, -9.407, 9.521], [-6.75, -4.314, 9.521], [-7.792, -14.501, 9.521], [-4.77, -5.874, 9.521], [-4.249, -0.78, 9.521], [-5.29, -10.968, 9.521], [-2.527, -7.641, 9.713], [-2.007, -2.547, 9.713], [-3.048, -12.735, 9.713], [-2.787, -10.185, 10.263], [-2.262, -5.096, 10.262], [-1.749, -0.001, 10.273], [-5.026, -8.428, 10.463], [-4.502, -3.331, 10.464], [-5.555, -13.518, 10.472], [-7.007, -6.86, 10.461], [-6.492, -1.767, 10.468], [-7.539, -11.952, 10.466], [-3.342, -8.683, 11.174], [-2.817, -3.601, 11.179], [-3.874, -13.785, 11.19], [-1.698, -6.599, 11.167], [-1.192, -1.501, 11.186], [-2.238, -11.682, 11.178], [-5.203, -6.593, 11.186], [-4.681, -1.509, 11.178], [-5.741, -11.685, 11.188], [-6.829, -8.69, 11.189], [-6.298, -3.603, 11.189], [-7.37, -13.775, 11.185], [-1.533, -8.416, 11.897], [-1.0, -3.331, 11.889], [-2.075, -13.495, 11.916], [-3.504, -6.864, 11.882], [-2.998, -1.797, 11.912], [-4.053, -11.946, 11.882], [-6.3, -10.187, 12.108], [-5.738, -5.097, 12.094], [-5.264, -0.003, 12.055], [-6.009, -7.648, 12.636], [-5.504, -2.569, 12.66], [-6.557, -12.724, 12.664], [-1.265, -5.886, 12.854], [-0.811, -0.802, 12.887], [-1.821, -10.966, 12.864], [-3.768, -9.388, 12.857], [-3.206, -4.305, 12.868], [-4.288, -14.508, 12.884], [-6.536, -6.207, 13.657], [-6.053, -1.04, 13.538], [-7.091, -11.217, 13.623], [-5.474, -9.097, 13.65], [-4.926, -4.064, 13.633], [-6.018, -14.214, 13.611], [-1.978, -9.12, 13.543], [-1.387, -4.059, 13.516], [-2.544, -14.144, 13.579], [-3.041, -6.155, 13.507], [-2.569, -1.133, 13.574], [-3.637, -11.214, 13.509], [-7.312, -9.389, 14.306], [-6.729, -4.411, 14.286], [-7.862, -14.568, 14.227], [-4.694, -5.878, 14.217], [-4.262, -0.754, 14.182], [-5.284, -10.888, 14.262], [-2.512, -7.628, 14.473], [-1.819, -2.608, 14.541], [-3.267, -12.688, 14.475], [-7.915, -9.91, 16.225], [-9.717, -11.726, 16.238], [-11.623, -13.56, 16.193], [-9.006, -17.365, 16.113], [-13.755, -15.397, 16.012], [-10.975, -19.217, 16.238], [-12.79, -21.121, 16.175], [-14.669, -23.118, 16.246], [-12.296, -10.656, 16.173], [-14.16, -12.614, 16.168], [-9.259, -14.614, 16.437], [-13.393, -18.216, 16.251], [-11.334, -16.258, 16.532], [-15.357, -20.141, 16.194], [-10.165, -22.036, 15.992], [-10.473, -8.766, 15.999], [-12.698, -12.175, 18.483], [-14.665, -14.1, 18.5], [-9.662, -16.052, 18.628], [-13.577, -19.876, 18.521], [-11.637, -17.979, 18.567], [-15.481, -21.795, 18.545], [-8.86, -8.376, 18.383], [-10.752, -10.298, 18.509], [-13.314, -9.367, 18.506], [-8.247, -11.287, 18.553], [-10.201, -13.18, 18.552], [-14.136, -16.957, 18.475], [-12.18, -15.019, 18.568], [-9.121, -18.891, 18.481], [-11.037, -20.829, 18.468], [-12.96, -22.745, 18.469], [-13.672, -10.902, 20.835], [-8.628, -12.812, 20.835], [-10.57, -14.722, 20.835], [-14.453, -18.543, 20.835], [-12.512, -16.633, 20.835], [-9.409, -20.453, 20.835], [-11.351, -22.363, 20.835], [-11.731, -8.992, 20.835], [-14.253, -8.037, 20.835], [-9.208, -9.947, 20.835], [-11.15, -11.857, 20.835], [-15.034, -15.678, 20.835], [-13.092, -13.767, 20.835], [-9.99, -17.588, 20.835], [-11.931, -19.498, 20.835], [-13.873, -21.408, 20.835], [-7.69, -9.666, 23.143], [-9.632, -11.576, 23.143], [-11.574, -13.486, 23.143], [-8.472, -17.307, 23.143], [-13.516, -15.396, 23.143], [-10.413, -19.217, 23.143], [-12.355, -21.127, 23.143], [-14.297, -23.037, 23.143], [-12.154, -10.621, 23.143], [-14.096, -12.531, 23.143], [-9.052, -14.441, 23.143], [-12.935, -18.262, 23.143], [-10.994, -16.352, 23.143], [-14.877, -20.172, 23.143], [-9.833, -22.082, 23.143], [-10.213, -8.71, 23.143]]}, "run_times": ["search of a film's placings with PET-MAD (184 atoms): 153 s on 16 vCPUs (AMD EPYC).", "r²SCAN+rVV10 relaxation of a slab, 5 runs (64 to 184 atoms): 39 to 612 s each on 16 vCPUs (AMD EPYC, Intel Xeon).", "r²SCAN+rVV10 levels of a slab (184 atoms): 162 s on 16 vCPUs (AMD EPYC)."]}